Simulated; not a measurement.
{"formula": "YNiBi", "space_group": "F-43m", "property": "Bader charges", "method": {"name": "r²SCAN, with Bader's analysis of the density", "program": "our DFT code", "known_error": "In our tests on over 100 crystals, our DFT code's and VASP's mean charges of an element differed by 0.01 e in the median, and by about 0.3 e at most, in perchlorates, where our DFT code's match a calculation with all the electrons."}, "notes": ["A Bader charge is not an oxidation state: in a salt it's usually smaller, and in an alloy it also counts how the atoms share the space.", "Our own script averages the atoms' charges, and gives any maximum of the density on a bond between two like atoms of a non-metal or metalloid to those atoms.", "The values leave out spin–orbit coupling.", "The remaining notes are on the crystal's structure and ground state.", "The ground state's two gaps alone don't show whether spin–orbit coupling has inverted the bands.", "Without spin–orbit coupling, the gap in r²SCAN of a compound of Pb, Bi or Po can be far wider than the real one, as it is in PbTe and Bi₂Te₃."], "values": {"mean_charges_e": {"Y": 1.61, "Ni": -0.82, "Bi": -0.8}, "mean_basin_volumes_Å3": {"Y": 16.1, "Ni": 18.2, "Bi": 32.8}}, "structure": {"cell": {"a": 6.449}, "sites": [["Y", "4a", 0, 0, 0], ["Ni", "4c", 0.25, 0.25, 0.25], ["Bi", "4b", 0.5, 0.5, 0.5]], "relaxed_in": "r²SCAN", "starting_structure": "a calculated one from the Materials Project"}, "ground_state": {"method": "r²SCAN", "program": "our DFT code", "energy_above_hull_meV_per_atom": 0, "magnetic_order": "none"}, "run_times": {"this_property": ["Our DFT code, r²SCAN single point with Bader charges (3 atoms, 8×8×8 k-mesh): 7 s on 4 vCPUs (Intel Xeon)."]}}